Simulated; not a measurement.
{"formula": "PdAuAl", "space_group": "Cmcm", "property": "Bader charges", "method": {"name": "r²SCAN, with Bader's analysis of the density", "program": "our DFT code", "known_error": "In our tests on over 100 crystals, our DFT code's and VASP's mean charges of an element differed by 0.01 e in the median, and by about 0.3 e at most, in perchlorates, where our DFT code's match a calculation with all the electrons."}, "notes": ["A Bader charge is not an oxidation state: in a salt it's usually smaller, and in an alloy it also counts how the atoms share the space.", "Our own script averages the atoms' charges, and gives any maximum of the density on a bond between two like atoms of a non-metal or metalloid to those atoms.", "Electrons between the atoms, as in an electride, count as an atom's unless the density has a maximum there.", "The values leave out spin–orbit coupling."], "structure": {"cell": {"a": 4.338, "b": 9.723, "c": 4.356}, "sites": [["Pd", "4c", 0, 0.105, 0.25], ["Au", "4c", 0, 0.4038, 0.25], ["Al", "4c", 0, 0.7511, 0.25]], "relaxed_in": "r²SCAN", "starting_structure": "a calculated one from the Alexandria database"}, "values": {"mean_charges_e": {"Pd": -0.93, "Au": -1.11, "Al": 2.04}, "mean_basin_volumes_Å3": {"Pd": 19.0, "Au": 21.3, "Al": 5.6}}, "ground_state": {"method": "r²SCAN", "program": "our DFT code", "energy_above_hull_meV_per_atom": 39, "magnetic_order": "none"}, "notes_on_the_results": {"notes": ["The remaining notes are on the crystal's structure and ground state.", "The crystal lies 39 meV per atom above another structure of this formula, one built by analogy with a form of PdAuGa, in space group P-62m."]}, "run_times": {"this_property": ["Our DFT code, r²SCAN single point with Bader charges (6 atoms, 900 k-points): 22 s on 4 vCPUs (Intel Xeon)."]}}